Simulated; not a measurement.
{"film": "CoSi2", "face": "CoSi₂(111)", "precursor": "Co(Me-amd)2", "co_reactants": ["SiCl4", "H2"], "abbreviations": {"HMe-amd": "N,N'-dimethylacetamidine, C4H10N2", "Me-amd": "N,N'-dimethylacetamidinate, C4H9N2"}, "about": "A calculated cycle of thermal atomic layer deposition (ALD), in growth on one face of the film itself, so it says nothing of nucleation on another material. Its values are calculated, and use a measurement only where they say so. The precursor and the process may never have been tried, and volatility wasn't calculated. * marks an adsorbed species, (g) a gas and (s) a solid. Formulas show which atoms are joined, and no multiple bonds.", "caveat": "In rev-vdW-DF2's tests of this slab with Cl, CO and an adatom, a finer k-mesh than the energies' moved an energy of adsorption by up to 0.02 eV (1.6%), a wider cell (where the site was the same) by 0.01 eV (1.2%), and more held layers by 0.09 eV (7.5%), where the percentages are of those energies' mean size.", "series": ["Thermal ALD on CoSi₂(111) with SiCl4 and then H2, in which the metal's precursor changes", "Thermal ALD on CoSi₂(111) from Co(Me-amd)2, in which the co-reactant changes", "Thermal ALD from Co(Me-amd)2 and SiCl4 and then H2, in which the film or its face changes"], "conditions": "Co(Me-amd)2 at 10 Pa for 2 s, then SiCl4 at 100 Pa for 10 s, then H2 at 100 Pa for 10 s, each followed by 5 s in vacuum.", "method": {"slab": "The slab was cut from the crystal at rev-vdW-DF2's lattice (a = 5.349 Å), and is 10.7 Å thick, with its lowest 50% of atoms held and Si outermost. In rev-vdW-DF2 it had the lowest surface energy of 18 endings of 9 low-index faces that aren't polar, each in its smallest cell, at chemical potentials midway between those of the film's equilibria with its two neighbouring solids.", "dft": "Plane-wave PAW DFT in our DFT code. Each adsorbed fragment and each step was calculated alone on a slab about 11 to 14 Å wide. Learned potentials proposed poses and paths, and rev-vdW-DF2 gave the structures and the adsorbates' harmonic vibrations. r²SCAN+rVV10, optB88-vdW and RPBE are single points on those. optB88-vdW is close kin to rev-vdW-DF2, so their agreement shows little. RPBE has no dispersion, and can leave a molecule unbound on those structures, which acts as a false barrier to its landing, so its kinetics means little for bulky precursors.", "network": "The steps were listed by rule: the loss of each ligand, the scissions of small fragments, chosen transfers of H and of ligands, and the ways to volatile products. A step outside that list may be faster. A metal complex or silane that any of our cycles doses is taken only in the pose in which it lands, even where a step makes it on the face. Some have a form that is lower by 0.2 to about 2 eV, so such a step can be far too slow. A larger ligand breaks down only by the one or two routes that a rough search with the learned potential PET-MAD found easiest, and takes H in one order. That choice matters: for one Ru precursor, adding other cycles' carbon fragments cut the growth 7 to 600 times, and the precursor's own deposition thousands of times.", "rates": "Harmonic transition-state theory, on the adsorbates' own modes less a saddle's lowest, with those under 50 cm⁻¹ raised to that, and ideal gases with their full entropy. There's no tunnelling, and equivalent paths count once. Diffusion and a molecule's landing in its adsorbed state are assumed to have no barrier. An atom joins or leaves a solid, with no barrier, as a bare adatom. On a flat face a lone one usually lies well above the solid, so the last ligand may leave more easily at a real step or island. A metal atom can also do so with one of the face's O, as at a kink, and in a further run with one halogen. Either can give etching, which may or may not be real. Where DFT's layers of a compound film's own elements, or of Al or Zn, gather into islands, atoms also pass straight between those and the solids, which can speed etching as well as growth, though a step's values are a lone adatom's. Other atoms first have to leave theirs.", "simulation": "Our own mean-field rate equations, with 15 sites a nm² and nothing fitted to measurements, ran from the clean face for up to 100 cycles. Residues can go on building up for thousands, so even a growth that isn't marked as still changing may later fall, or stop. By-products never return, one with a metal, Si or B but no C or H leaves no faster than its vapour pressure in that functional allows (where it isn't also a reactant, and the calculated solids and 100 Pa of O2 can make it up; RPBE's is often many powers of ten above the others', and can give false etching), and the face keeps its structure. In a cycle, residues stay on top and block the face, and a solid that their chemical potentials favour is only noted. The precursor was also run by itself, on the steps that all its cycles on this face share, and once more with its metal's carbides, nitrides, oxides and phosphides free to grow and one atomic layer of the film within reach. Any carbon of its own can also become graphite, with no barrier, in a third such run, and in no other. In those three its own O, and its N except on a nitride, are crowded as its other fragments are. No other solid has a surface of its own, so the model can miss the growth of an oxide that ends a real window. The cycles ended sooner only where they repeated exactly, or were very slow to integrate. Any others are marked as still changing if their deposit varied by over 5% plus 0.005 atoms a nm² in the last 30, unless they swing. A swing's mean can depend on the time steps. The metal and each calculated compound of the film's two elements can grow, with no barrier to nucleation or to mixing, though a bare metal atom reaches a compound only through its pure solid, and one atomic layer of the earlier film can react in each cycle, or in the whole of a reactant's run by itself. Many windows rest on that depth. Si or B that nothing takes up stays adsorbed, so its dose limits itself by assumption. Bare foreign adatoms that are under 1e-20 a site name no solid, unless the face also holds islands of them, or bare carbon chains.", "crowding": "A fragment's binding weakens as in DFT's layers of it, or of one with the same two or more atoms other than H, and steeply beyond the densest, which a small cell can make too sharp for a large ligand. Any other, and NH3, is raised by the layer's spreading pressure times its van der Waals footprint, and if it's volatile by at most its binding. Any attraction in DFT's layers is left out, unless single atoms gather into islands. A gas with a calculated vapour pressure counts as volatile above 1e-4 Pa, a sharp switch that can itself start or stop the growth. Only this cycle's own layers lend their curves, so another cycle on this face may crowd the same fragment differently. A molecule that may lie on top of the layer takes almost no room, so one that evaporates slowly can pile up past a layer. A metal complex's saddle is raised as its reactants are, and any other by the mean of its two sides. There are no hydrogen bonds between unlike species, so NH3 and H2O are hindered too much. In 5678 of our rev-vdW-DF2 calculations of a fragment or a saddle in a layer of another, made after this rule was chosen, the mean rise was 0.52 eV, and 0.80 eV by this rule, whose mean error was 0.50 eV (77% of the rises' mean size). 40% of those layers were of O, CO, Cl or F, and 75% on pure metals. A full layer can jam, since a step's products need their whole size in it, which can give a false lack of growth. Growth can be very sensitive to those sizes: making one residue 7% smaller cut one cycle's a hundredfold, and giving fragments that differ only in H their own sizes, in place of one, moved some onsets by over 200 K, in several functionals alike. The model also assumes that H crowds only H, that bare metal atoms crowd only each other, that a co-reactant's own O, N, halogen, Si, B, Al or Zn species crowd only each other (but for O beside a halide or oxide precursor), and that all the rest crowd each other. In DFT's layers those groups do crowd each other. The assumption stands in for a real layer's defects and for reactions on top of it, so the groups' amounts can add up to more than a real face holds. One further run has a single group. Where a layer was calculated in two cells, and its lone fragment binds more strongly in the wider one than in the narrower, that gain counts as part of the crowding here, also for the fragments that take its curve, and so isn't in the printed steps."}, "checks_against_measurements": ["This model missed our pass mark against published processes (70% of each outcome right, and temperatures within 50 K, better than guessing their median and 75% in order). So did an earlier version, whose cases guided its changes. It ran at its own doses, on flat faces, and is fitted to no case, but wasn't built blind to any. Growth counted, self-limited or not, at any temperature that the paper tried, unless one foreign solid stayed favoured. The figures are rev-vdW-DF2's. Its new cases are too few for a pass. Of 6 processes that grew the metal, it grew it in 3, but all of those are just old cases with one more dose. In 6 that grew an oxide or a nitride, it grew no metal, but nothing else either. For 7 precursors, its temperatures of decomposition were a mean 219 K from the published ones (42% of the absolute temperature; +162 K with its sign), or 120 K (23%; +40 K) if their carbon can become graphite, against 85 K for guessing their median. Many of the published ones are only upper bounds, and one is disputed. On the old cases, which are no test of the changes, it grew the metal in 19 of the 24 that did (RPBE in 4, and rev-vdW-DF2 in 2 if every adsorbate crowds every other), and wrongly in 3 of the 11 that didn't. It was off by 78 K (16%; +58 K) in 18 lowest reported temperatures of growth, against 47 K for guessing, and by 267 K (50%; +255 K) in 8 of decomposition, or 126 K (24%; +37 K) with graphite, against 86 K. Temperatures outside 50 to 650 °C count as those ends, and without graphite 9 of the 15 precursors didn't decompose below 650 °C. Most of the processes that grew the metal burn the ligands of Ru, Rh or Ir, and none confirms the model's growth from a chloride, or of a silicide or an aluminide.", "Against the tabulated enthalpies of 26 whole reactions of 12 precursors (halides, carbonyls and RuO₄), for each molecule of precursor, the mean absolute error was 1.57 eV (47% of the mean size) in rev-vdW-DF2, 1.59 (47%) in r²SCAN+rVV10, 1.94 (57%) in optB88-vdW and 1.76 (52%) in RPBE. Every one was too far uphill in every method, so the methods' spread doesn't show this error. VASP repeated three of them in all but RPBE, and was a further 0.05 to 0.36 eV uphill (2% to 13% of the error). In rev-vdW-DF2, 93 differences between them of over 0.3 eV (5.1 on average) were 15% off, and 95% had the right sign. So rev-vdW-DF2 missed our pass mark (0.5 eV and 15%). For 3 that burn two precursors' ligands, the mean absolute error was 5.53 eV (8.9% of the mean size) in rev-vdW-DF2, 4.46 (7.1%) in r²SCAN+rVV10, 5.67 (9.1%) in optB88-vdW and 4.88 (7.8%) in RPBE. So rev-vdW-DF2 missed our pass mark (the same).", "Against 15 barriers of small molecules on Ru, Rh, Ir and NiAl, derived from measurements (three are those of functionals that match molecular beams, one of them RPBE), the mean absolute error was 0.41 eV (46% of the mean size) in rev-vdW-DF2, 0.50 (55%) in r²SCAN+rVV10, 0.35 (39%) in optB88-vdW and 0.16 (18%) in RPBE. On average rev-vdW-DF2 put the 7 from the gas 0.56 eV (77%) too low, the 5 splittings on the surface 0.29 eV (31%) too low and the 3 recombinations 0.28 eV (22%) too high. In rev-vdW-DF2, 29 differences between them of over 0.2 eV (0.87 on average) were 58% off, and 86% had the right sign. So rev-vdW-DF2 missed our pass mark (0.2 eV and 25%, with differences under 50% off and 85% right in sign). RPBE met it. Trends between faces are barely tested. No measured case had a halogen, a precursor or a large ligand, or was on Mo or a silicide.", "Against 9 binding energies of H, O and small molecules on Ru, Rh and Ir, derived from measurements, the mean absolute error was 0.33 eV (29% of the mean size) in rev-vdW-DF2, 0.49 (43%) in r²SCAN+rVV10, 0.33 (29%) in optB88-vdW and 0.29 (25%) in RPBE. In rev-vdW-DF2, all of them were too strong. RPBE's error is mostly that of NH₃ and two alkanes, which it binds too weakly or not at all. In rev-vdW-DF2, 7 differences between them of over 0.2 eV (0.61 on average) were 25% off, and 100% had the right sign. So rev-vdW-DF2 missed our pass mark (0.2 eV and 25%, with differences under 50% off and 85% right in sign). Trends between faces are barely tested. No measured case had a halogen, a precursor or a large ligand, or was on Mo or a compound."], "this_network": {"fragments": 74, "steps": {"with a saddle": 107, "with no saddle on their lowest proposed path": 4, "with an estimated top": 3, "dropped, since a fragment of theirs falls apart by itself": 1}, "layers": 18}, "how_steps_are_given": "Each functional's list is the reaction energy and the barrier (electronic, in eV), and log10 of the rate constant per second at 200, 300 and 400 °C. All are for the bare face, and count from reactants that lie apart, so crowding changes them. A rate is the constant times each reactant's coverage, and a landing's is for one site at its dose's pressure. The bonds and the prefactor are rev-vdW-DF2's, and the prefactor goes with the electronic barrier at 300 °C. The lists of fastest steps rank only scissions, chosen transfers and desorption, and not additions or most other reverse steps, which may be faster.", "cycle": {"simulation": "rev-vdW-DF2's at 250 °C", "outcome": "unlimited growth, off the film's composition, with solid C favoured", "its last cycle's balance for each Co atom, to two figures, without traces but with side reactions, which an endless supply of gas can make huge": "Co(Me-amd)2(g) → Co(s) + 0.16 HMe-amd(g) + 0.72 CH3NCNCH3(g) + 1.5 C2H4(g) + 2.2 HCN(g) + 1.9 H2(g)", "route": "One closed route along that cycle's net flows, for one unit of Co. Others run beside it, so its net reaction needn't be the balance. On balance this route takes up no SiCl4 and H2.", "net": {"reaction": "Co(Me-amd)2(g) → Co(s) + 2 CH3NCNCH3(g) + C2H4(g) + H2(g)", "electronic energy, and free energy at 200, 300 and 400 °C with each gas at 1 bar, in eV": {"rev-vdW-DF2": [2.35, -0.13, -0.57, -1.02], "r²SCAN+rVV10": [2.77, 0.29, -0.16, -0.6], "optB88-vdW": [2.37, -0.11, -0.55, -1.0], "RPBE": [1.6, -0.88, -1.33, -1.77]}, "agreement": "The functionals agree on the sign at 300 °C, where they differ by up to 1.17 eV, or 179% of its mean size.", "by_other_methods": {"about": "Enthalpy at 298 K, partly from measurement. The gases and the solid's free atoms are in each method, in Gaussians, with rev-vdW-DF2's vibrations. The atoms condense by their elements' measured enthalpies of sublimation (CRC Handbook, 2000), and a compound forms from its elements in rev-vdW-DF2. It has no spin–orbit coupling, whose lowering of a heavy atom would put deposition further downhill. No rate or simulation uses it. Against the tabulated enthalpies of 12 reductions of gaseous halides and oxides by H₂, the mean absolute error was 0.46 eV (20% of the mean size) in ωB97M-V, 0.55 (23%) in ωB97M(2) and 0.35 (15%) in CCSD(T). So ωB97M-V missed our pass mark (0.5 eV and 15%). On the 26 reactions by which the slabs' methods were checked, the mean absolute error was 0.72 eV (21% of the mean size) in ωB97M-V, 0.85 (25%) in ωB97M(2) and 0.32 (9.4%) in CCSD(T). On the 3 that burn ligands, the mean absolute error was 1.68 eV (2.7% of the mean size) in ωB97M-V, 1.68 (2.7%) in ωB97M(2) and 0.32 (2.1%) in CCSD(T) (on the 1 that gave a value). No scored case had Rh or Ir. The double hybrid ωB97M(2) can break down on Ni and Co complexes: it gives 4.0 eV for Ni(CO)4 → Ni + 4 CO, over twice CCSD(T)'s 1.9. No scored case had Co.", "enthalpy_at_25_°C_eV": {"ωB97M-V": 2.41, "ωB97M(2)": 2.64}}}, "doses": [{"dose": "Co(Me-amd)2", "sum": "Co(s) + Co(Me-amd)2(g) + 2 CH3NCNCH3* → 2 Co(Me-amd)* + 2 CH3NCNCH3(g)", "steps": [{"step": "Co(Me-amd)2(g) → Co(Me-amd)2*", "rev-vdW-DF2": [-4.1, 0.0, 3.7, 3.7, 3.7], "r²SCAN+rVV10": [-4.21, 0.0, 3.7, 3.7, 3.7], "optB88-vdW": [-4.09, 0.0, 3.7, 3.7, 3.7], "RPBE": [-1.79, 0.0, 3.7, 3.7, 3.7]}, {"step": "Co(Me-amd)2* → Co(Me-amd)* + Me-amd*", "note": "Its lowest proposed path had no saddle. Any further barrier is the height of a pose on that path over the lowest one.", "rev-vdW-DF2": [-1.07, 0.06, 11.2, 11.4, 11.4], "r²SCAN+rVV10": [-1.19, 0.0, 12.0, 11.9, 11.9], "optB88-vdW": [-1.01, 0.1, 10.8, 11.0, 11.1], "RPBE": [-1.37, 0.08, 11.0, 11.2, 11.3], "log10_prefactor": 11.9}, {"step": "CH3NCNCH3* → CH3NCNCH3(g)", "times": "2", "rev-vdW-DF2": [2.44, 2.44, -6.4, -2.0, 1.0], "r²SCAN+rVV10": [2.82, 2.82, -10.4, -5.4, -1.8], "optB88-vdW": [2.39, 2.39, -5.9, -1.6, 1.4], "RPBE": [1.29, 1.29, 5.8, 8.1, 9.6], "log10_prefactor": 19.4}, {"step": "Co(s) → Co*", "reaction_energy_eV": {"rev-vdW-DF2": -0.24, "r²SCAN+rVV10": -0.29, "optB88-vdW": -0.21, "RPBE": -0.38}}, {"step": "Co* + Me-amd* → Co(Me-amd)*", "note": "Its lowest proposed path had no saddle. Any further barrier is the height of a pose on that path over the lowest one.", "rev-vdW-DF2": [-0.31, 0.67, 6.0, 7.3, 8.2], "r²SCAN+rVV10": [0.07, 0.89, 3.7, 5.4, 6.6], "optB88-vdW": [-0.38, 0.62, 6.5, 7.7, 8.6], "RPBE": [-0.54, 0.66, 6.1, 7.4, 8.3], "log10_prefactor": 13.2}]}, {"dose": "SiCl4", "sum": "2 Co(Me-amd)* → 2 Co(s) + 2 CH3NCNCH3* + C2H4(g) + H2(g)", "steps": [{"step": "Co(Me-amd)* → Co* + Me-amd*", "times": "2", "note": "Its lowest proposed path had no saddle. Any further barrier is the height of a pose on that path over the lowest one.", "rev-vdW-DF2": [0.31, 0.98, 2.3, 4.2, 5.5], "r²SCAN+rVV10": [-0.07, 0.82, 4.0, 5.5, 6.7], "optB88-vdW": [0.38, 1.0, 2.1, 4.0, 5.4], "RPBE": [0.54, -0.1, 2.2, 3.8], "log10_prefactor": 12.8}, {"step": "Me-amd* → CH3NC(CH2)NCH3* + H*", "times": "2", "rev-vdW-DF2": [0.24, 0.87, 4.7, 6.0, 6.9], "r²SCAN+rVV10": [0.18, 0.85, 4.9, 6.2, 7.1], "optB88-vdW": [0.26, 0.95, 3.8, 5.3, 6.3], "RPBE": [0.51, 1.18, 1.4, 3.2, 4.6], "bonds_at_the_saddle": "C–H 1.53 Å", "log10_prefactor": 13.6}, {"step": "CH3NC(CH2)NCH3* → CH3NCNCH3* + CH2*", "times": "2", "note": "Its lowest proposed path had no saddle. Any further barrier is the height of a pose on that path over the lowest one.", "rev-vdW-DF2": [0.06, 2.3, 4.5, 6.0], "r²SCAN+rVV10": [-0.07, 1.15, 2.9, 5.0, 6.4], "optB88-vdW": [0.13, 1.22, 2.2, 4.4, 5.9], "RPBE": [-0.19, 0.99, 4.6, 6.3, 7.6], "log10_prefactor": 15.1}, {"step": "2 CH2* → C2H4*", "rev-vdW-DF2": [0.01, 0.72, 4.9, 6.3, 7.2], "r²SCAN+rVV10": [0.01, 0.73, 4.8, 6.1, 7.1], "optB88-vdW": [0.08, 0.73, 4.7, 6.1, 7.1], "RPBE": [-0.03, 0.72, 4.8, 6.2, 7.2], "bonds_at_the_saddle": "C–C 2.18 Å", "log10_prefactor": 12.5}, {"step": "C2H4* → C2H4(g)", "rev-vdW-DF2": [0.76, 0.76, 9.4, 10.7, 11.6], "r²SCAN+rVV10": [1.09, 1.09, 5.9, 7.8, 9.1], "optB88-vdW": [0.63, 0.63, 10.8, 11.9, 12.6], "RPBE": [0.1, 0.1, 13.0, 13.1, 13.1], "log10_prefactor": 17.4}, {"step": "2 H* → H2*", "rev-vdW-DF2": [0.66, 1.22, 1.5, 3.9, 5.5], "r²SCAN+rVV10": [0.96, 1.37, -0.1, 2.6, 4.4], "optB88-vdW": [0.55, 1.17, 2.0, 4.3, 5.9], "RPBE": [0.55, 1.6, 3.9, 5.6], "bonds_at_the_saddle": "H–H 0.77 Å", "log10_prefactor": 14.6}, {"step": "H2* → H2(g)", "rev-vdW-DF2": [0.05, 0.05, 11.2, 11.2, 11.1], "r²SCAN+rVV10": [0.04, 0.04, 11.3, 11.3, 11.2], "optB88-vdW": [0.06, 0.06, 11.1, 11.1, 11.0], "RPBE": [-0.01, 0.0, 11.9, 11.7, 11.6], "log10_prefactor": 11.6}, {"step": "Co* → Co(s)", "times": "2", "reaction_energy_eV": {"rev-vdW-DF2": 0.24, "r²SCAN+rVV10": 0.29, "optB88-vdW": 0.21, "RPBE": 0.38}}]}]}, "competing_reactions": {"fastest_steps_of_each_reactant_and_ligand": {"Co(Me-amd)2*": [{"step": "Co(Me-amd)2* → Co(Me-amd)* + Me-amd*", "values": "as above"}, {"step": "Co(Me-amd)2* → Co(CH3NC(CH2)NCH3)(Me-amd)* + H*", "rev-vdW-DF2": [-0.29, 0.68, 6.9, 7.9, 8.5], "r²SCAN+rVV10": [-0.48, 0.56, 8.1, 8.9, 9.4], "optB88-vdW": [-0.22, 0.81, 5.5, 6.7, 7.5], "RPBE": [0.05, 1.05, 2.9, 4.6, 5.7], "bonds_at_the_saddle": "C–H 1.46 Å", "log10_prefactor": 13.8}, {"step": "Co(Me-amd)2* + H* → Co(Me-amd)* + HMe-amd*", "rev-vdW-DF2": [-0.71, 0.78, 5.5, 6.8, 7.8], "r²SCAN+rVV10": [-0.61, 0.87, 4.5, 6.1, 7.1], "optB88-vdW": [-0.7, 0.83, 5.0, 6.4, 7.5], "RPBE": [-1.32, 0.77, 5.6, 6.9, 7.9], "bonds_at_the_saddle": "Co–N 2.16 Å, N–H 1.38 Å", "log10_prefactor": 13.7}, {"step": "Co(Me-amd)2* → Co(Me-amd)2(g)", "rev-vdW-DF2": [4.1, 4.1, -19.4, -12.0, -6.9], "r²SCAN+rVV10": [4.21, 4.21, -20.6, -13.0, -7.7], "optB88-vdW": [4.09, 4.09, -19.3, -11.9, -6.8], "RPBE": [1.79, 1.79, 5.2, 8.3, 10.4], "log10_prefactor": 24.0}], "SiCl4*": [{"step": "SiCl4* → SiCl4(g)", "rev-vdW-DF2": [0.4, 0.4, 12.0, 12.6, 12.9], "r²SCAN+rVV10": [0.42, 0.42, 11.8, 12.4, 12.8], "optB88-vdW": [0.51, 0.51, 10.9, 11.6, 12.1], "RPBE": [-0.22, 0.0, 13.0, 13.1, 13.1], "log10_prefactor": 16.1}, {"step": "SiCl4* → SiCl3* + Cl*", "rev-vdW-DF2": [-0.87, 1.06, 1.3, 3.2, 4.6], "r²SCAN+rVV10": [-1.03, 1.06, 1.2, 3.1, 4.5], "optB88-vdW": [-0.73, 1.14, 0.4, 2.5, 3.9], "RPBE": [-0.33, 1.4, -2.4, 0.2, 2.0], "bonds_at_the_saddle": "Si–Cl 2.25 Å", "log10_prefactor": 12.5}], "H2*": [{"step": "H2* → H2(g)", "values": "as above"}, {"step": "H2* → 2 H*", "rev-vdW-DF2": [-0.66, 0.56, 5.0, 6.0, 6.7], "r²SCAN+rVV10": [-0.96, 0.4, 6.6, 7.4, 7.9], "optB88-vdW": [-0.55, 0.62, 4.4, 5.5, 6.3], "RPBE": [-0.55, 0.66, 4.0, 5.1, 6.0], "bonds_at_the_saddle": "H–H 0.77 Å", "log10_prefactor": 10.9}], "Me-amd*": [{"step": "Me-amd* → CH3NC(CH2)NCH3* + H*", "values": "as above"}]}, "the_precursor_alone": {"about": "One dose and purge of the precursor on the clean face at 400 °C, in rev-vdW-DF2's simulation.", "gases_given_off_less_taken_up_per_nm2": {"CH3NCNCH3(g)": 110, "Co(Me-amd)2(g)": -100, "HMe-amd(g)": 90, "C2H4(g)": 56, "H2(g)": 14, "HCN(g)": 6.9, "CH3(g)": 0.45}, "left_on_each_nm2": {"Co*": 3.6}, "one_of_its_routes": "Co(Me-amd)2(g) → Co(s) + HMe-amd(g) + CH3NCNCH3(g) + 1/2 C2H4(g)", "steps": [{"step": "Co(Me-amd)2(g) → Co(Me-amd)2*", "values": "as above"}, {"step": "Co(Me-amd)2* → Co(Me-amd)* + Me-amd*", "values": "as above"}, {"step": "Me-amd* → CH3NC(CH2)NCH3* + H*", "values": "as above"}, {"step": "Co(Me-amd)* + H* → Co* + HMe-amd*", "note": "Its top isn't a converged saddle, but is held where a learned potential's was.", "rev-vdW-DF2": [0.67, 1.03, 0.8, 2.9, 4.4], "r²SCAN+rVV10": [0.51, 0.99, 1.2, 3.2, 4.7], "optB88-vdW": [0.69, 1.04, 0.6, 2.8, 4.3], "RPBE": [0.59, 0.97, 1.4, 3.4, 4.8], "log10_prefactor": 12.0}, {"step": "HMe-amd* → HMe-amd(g)", "rev-vdW-DF2": [1.53, 1.53, 2.5, 5.2, 7.0], "r²SCAN+rVV10": [1.74, 1.74, 0.3, 3.4, 5.5], "optB88-vdW": [1.56, 1.56, 2.2, 4.9, 6.8], "RPBE": [0.54, 0.54, 13.0, 13.1, 13.1], "log10_prefactor": 18.7}, {"step": "CH3NC(CH2)NCH3* → CH3NCNCH3* + CH2*", "values": "as above"}, {"step": "CH3NCNCH3* → CH3NCNCH3(g)", "values": "as above"}, {"step": "2 CH2* → C2H4*", "times": "1/2", "values": "as above"}, {"step": "C2H4* → C2H4(g)", "times": "1/2", "values": "as above"}, {"step": "Co* → Co(s)", "values": "as above"}]}, "by_thermodynamics": {"about": "Each reactant's most favourable overall reaction by itself or with the film, whatever its rate, among the calculated solids and this network's gases, by rev-vdW-DF2's free energy at 300 °C.", "Co(Me-amd)2": {"reaction": "12 CoSi2(s) + Co(Me-amd)2(g) → Si3N4(s) + 13 CoSi(s) + 8 SiC(s) + 9 H2(g)", "electronic energy, and free energy at 200, 300 and 400 °C with each gas at 1 bar, in eV": {"rev-vdW-DF2": [-10.96, -15.92, -16.57, -17.21], "r²SCAN+rVV10": [-11.09, -16.06, -16.7, -17.34], "optB88-vdW": [-11.5, -16.46, -17.11, -17.75], "RPBE": [-7.06, -12.03, -12.67, -13.31]}, "agreement": "The functionals agree on the sign at 300 °C, where they differ by up to 4.44 eV, or 28% of its mean size."}, "SiCl4": "none", "H2": "none"}, "decomposition_in_the_gas": {"method": "Single points in Gaussian bases in our DFT code, on PBE0-D3(BJ) structures, for the single steps that a search with the learned potential OrbMol-v2 found likeliest. Saddles have transition-state theory's rates, and bonds that break without one a ceiling, from rejoining at every collision. The rates are for 10 Pa of the vapour in 100 Pa of N2, and are forward ones alone, so less is lost where the products rejoin. Surfaces, chains and routes of several steps aren't counted, and can be far faster. Against 5 measured rates of silanes' and aluminium alkyls' eliminations at high pressure, the rates were off by a mean factor of 18.1 in ωB97M-V, 19.8 in PBE0-D3(BJ) and 86.0 in r²SCAN-D4. As free-energy barriers, in ωB97M-V, 8 differences between them of over 0.2 eV (0.68 on average) were 29% off, and 100% had the right sign. So ωB97M-V missed our pass mark (tenfold, with differences under 50% off and 85% right in sign). No transition metal's rate was checked, nor the slowing at low pressure. These rates aren't in the simulation.", "Co(Me-amd)2": {"fastest_at_400_°C": "Co(Me-amd)2 → CoH(Me-amd) + CH3NC(CH3)NCH2", "log10 of a ceiling on the calculated channels' forward rate per second at 200, 300 and 400 °C": {"ωB97M-V": [-8.4, -3.3, 0.2], "PBE0-D3(BJ)": [-9.8, -4.4, -0.7], "r²SCAN-D4": [-8.3, -3.6, -0.1], "ωB97M(2)": [-9.2, -4.0, -0.3]}}, "SiCl4": {"fastest_at_400_°C": "SiCl4 → SiCl3 + Cl", "log10 of a ceiling on the calculated channels' forward rate per second at 200, 300 and 400 °C": {"ωB97M-V": [-33.7, -25.2, -19.3], "PBE0-D3(BJ)": [-31.8, -23.6, -18.0], "r²SCAN-D4": [-31.6, -23.5, -17.9], "ωB97M(2)": [-33.3, -24.9, -19.1], "CCSD(T)": [-32.7, -24.4, -18.6]}}, "H2": {"fastest_at_400_°C": "H2 → 2 H", "log10 of a ceiling on the calculated channels' forward rate per second at 200, 300 and 400 °C": {"ωB97M-V": [-39.8, -31.6, -25.8], "PBE0-D3(BJ)": [-38.0, -30.1, -24.5], "r²SCAN-D4": [-39.4, -31.3, -25.6], "ωB97M(2)": [-39.8, -31.6, -25.8], "CCSD(T)": [-40.2, -31.9, -26.1]}}}}, "simulated_growth": {"about": "Simulated every 25 °C. Growth is the metal's atoms a nm² in the last cycle, and counts from 0.15. It's unlimited, as in chemical vapour deposition, if it's over 30 or if a dose of the precursor by itself still deposits over a quarter as much after 200 to 1,900 s of it, on the shared steps, which lack any traps or routes that this cycle's add. That deposit may then still be changing, by tenfold or more. What one reactant deposits otherwise is named at about that share, and etching is a net loss of the metal. Such rates assume an endless supply of gas. Self-limited growth needn't be saturated, since the cycle may clear the residues that stop a reactant by itself. A window is where growth is self-limited, the metal's share of the deposit is within 9 at.% of the film's, the precursor doesn't go on depositing with its residues, and no foreign solid is named. One is named only if it's favoured at the end of every dose (in unlimited growth, of the precursor's), among the elements and the incomplete set of compounds, nearly all binary, that were calculated. The face also has to hold over one atom a nm² of each of its foreign elements, even if only in whole ligands, so a solid may be favoured within a window too. Of several, the one that gains most for each of its atoms is named, though another may be more stable. Wherever growth passed those tests as self-limited, up to five cycles were also run with the precursor's dose 100 times as long, and likewise with that of any co-reactant with Al or Zn. The precursor's part of a deposit is its metal, and that co-reactant's is all the rest. Unless that part was then under 4.5 atoms a nm², or under 7.5 times the usual growth, whole runs followed with the dose 10 and 100 times as long, and one that swings gives its mean. A rise from one length to the next is steep if each usual dose's length adds over 0.15 atoms a nm², and over a quarter of the usual growth. Growth doesn't count as self-limited where that part passes 45 atoms a nm² (80 for the precursor on a metal, with a co-reactant of Si or B, or with one of Al or Zn where the precursor alone deposits under 0.15) with or after a steep rise, even if it then levels off. Where the hundredfold dose gave under 45, but over 13.5 and over 22.5 times the usual growth, a dose 1,000 times as long was run too, which counts only if its own rise is steep. All those runs start from the clean face, which a longer dose can poison sooner, so a rise can be missed. The amounts are given up to 400 °C, and not for the further runs. All four functionals put every checked deposition from a halide, a carbonyl or RuO4 too far uphill, by about half of its enthalpy's mean size, so a lack of growth, or etching, may be false even where they agree.", "doubt": "Any metal from the precursor by itself grows at this compound face's rates, though it would soon cover the face, so such growth may be false. As the precursor lands, a ligand already lets go of much of its hold on the metal, so its binding includes that, and its first barriers aren't those of the whole molecule. Whether a search finds such a form is partly chance, and can make similar precursors' binding differ by over 2 eV. The precursor's carbon has no sink in the model's main runs, so any that stays shuts the face, and limits the growth by assumption. A lack of deposition by the precursor alone, or a window's upper end, is therefore no sign that it's stable. In the other limit, if its carbon can also become graphite with no barrier, which may be too easy, the precursor alone first goes on depositing at 250 °C in rev-vdW-DF2. Only bare C atoms and chains become graphite, so any other fragments can jam the face, and delay that by over 100 K. Each functional takes free Co(Me-amd)2 at its own lowest spin, with 1 unpaired electron in rev-vdW-DF2, but 3 in r²SCAN+rVV10. On the face they all began from rev-vdW-DF2's spin, so one that favours another may bind it too weakly, by up to several tenths of an eV.", "rev-vdW-DF2": {"outcomes": {"50 to 150 °C": "no growth of CoSi2", "175 to 225 °C": "no growth of CoSi2, with solid C favoured", "250 to 650 °C": "unlimited growth, off the film's composition, with solid C favoured"}, "°C": [100, 150, 200, 250, 300, 350, 400], "Co in a cycle": [0, 0.048, 0.02, 0.55, 2.5, 12, 87], "Si in a cycle": [0, 0, 0, 0, 0, 0.012, 0.031], "Co from the precursor alone, with no sink for its carbon": [0, 0, 0.029, 0.15, 2.5, 12, 87], "Co from the precursor alone, if its residues can form solids, and its carbon graphite, with no barrier": [0, 0, 0.029, 0.15, 2.5, 12, 87], "still_changing_in_the_last_cycle": "100 and 200 °C", "earlier_cycles_that_did_grow_where_the_last_doesn't,_if_ten_or_more": {"50 °C": 12, "200 °C": 17, "225 °C": 10}, "C left in broken ligands by its first dose": [17, 13, 15, 17, 0.25, 0.011, 0.017], "at_225_°C_where_the_cycles_give_no_growth": {"left_on_each_nm2": {"Co*": 3.4, "Co(Me-amd)*": 3.0, "SiN(C(CH3)(NCH3))(CH3)*": 0.94, "CH3NCNCH3*": 0.096}, "most_limiting_step": "CH3NC(CH2)NCH3* → CH3NCNCH3* + CH2*, in the dose and purge of SiCl4. Made ten times faster both ways, it raises the growth a few cycles later from 0.083 to 0.28, the most of 18 tried that pile up no residue. Over the last 20 of 200 more cycles the mean growth is 0.28 with that haste, and 0.085 without."}}, "r²SCAN+rVV10": {"outcomes": {"50 to 125 °C": "no growth of CoSi2", "150 °C": "self-limited growth, off the film's composition", "175 to 650 °C": "unlimited growth, off the film's composition, with solid C favoured"}, "°C": [100, 150, 200, 250, 300, 350, 400], "Co in a cycle": [0.018, 0.49, 2.3, 9.8, 98, 750, 4600], "Si in a cycle": [0, 0, 0, 0, 0.0055, 0.015, 0.039], "Co from the precursor alone, with no sink for its carbon": [0, 0.029, 2.1, 9.8, 98, 750, 4600], "Co from the precursor alone, if its residues can form solids, and its carbon graphite, with no barrier": [0, 0.029, 2.1, 9.8, 98, 750, 4600], "still_changing_in_the_last_cycle": "125 °C", "C left in broken ligands by its first dose": [18, 14, 22, 21, 13, 8.4, 2.2], "at_125_°C_where_the_cycles_give_no_growth": {"left_on_each_nm2": {"H*": 5.3, "SiN(C(CH3)(NCH3))(CH3)*": 3.2, "Co(Me-amd)*": 3.1, "Co*": 2.3}, "most_limiting_step": "Co(Me-amd)* + H* → Co* + HMe-amd*, in the dose and purge of Co(Me-amd)2. Its barrier on the bare face is 0.99 eV. Made ten times faster both ways, it raises the growth a few cycles later from 0.1 to 0.82, the most of 4 tried that pile up no residue. Over the last 20 of 200 more cycles the mean growth is 0.82 with that haste, and 0.1 without. It makes a bare adatom, which real growth may not need."}}, "optB88-vdW": {"outcomes": {"50 to 125 °C": "no growth of CoSi2", "150 to 225 °C": "no growth of CoSi2, with solid C favoured", "250 to 275 °C": "self-limited growth, off the film's composition, with solid C favoured", "300 to 650 °C": "unlimited growth, off the film's composition, with solid C favoured"}, "°C": [100, 150, 200, 250, 300, 350, 400], "Co in a cycle": [0, 0.015, 0.032, 0.17, 1.9, 4.2, 23], "Si in a cycle": [0, 0, 0, 0, 0.0062, 0.02, 0.051], "Co from the precursor alone, with no sink for its carbon": [0, 0, 0.01, 0.029, 1.1, 4.2, 23], "Co from the precursor alone, if its residues can form solids, and its carbon graphite, with no barrier": [0, 0, 0.01, 0.029, 1.1, 4.2, 23], "atoms a nm² in a cycle with longer doses of Co(Me-amd)2": {"275 °C": {"times as long": [1, 10, 100], "Co": [1.0, 1.8, 9.4]}}, "still_changing_in_the_last_cycle": "125 °C", "earlier_cycles_that_did_grow_where_the_last_doesn't,_if_ten_or_more": {"225 °C": 23}, "C left in broken ligands by its first dose": [14, 14, 15, 14, 1.4, 0.0091, 0.017], "at_225_°C_where_the_cycles_give_no_growth": {"left_on_each_nm2": {"Co(Me-amd)*": 3.1, "Co*": 2.9, "SiN(C(CH3)(NCH3))(CH3)*": 0.25}, "most_limiting_step": "Me-amd* → CH3NC(CH2)NCH3* + H*, in the dose and purge of Co(Me-amd)2. Its barrier on the bare face is 0.95 eV. Made ten times faster both ways, it raises the growth a few cycles later from 0.013 to 0.039, the most of 11 tried that pile up no residue. Over the last 20 of 200 more cycles the mean growth is 0.041 with that haste, and 0.015 without."}}, "RPBE": {"outcomes": {"50 to 75 °C": "no growth of CoSi2", "100 to 175 °C": "no growth of CoSi2, with solid C favoured", "200 to 225 °C": "self-limited growth, off the film's composition, with solid C favoured", "250 to 475 °C": "self-limited growth, off the film's composition", "500 to 625 °C": "self-limited growth, off the film's composition; the precursor by itself deposits more if its residues can form Co3C (which is unstable to its elements at 300 °C, and so stands for an impure film)", "650 °C": "unlimited growth, off the film's composition, with solid C favoured; the precursor by itself deposits more if its residues can form Co3C (which is unstable to its elements at 300 °C, and so stands for an impure film)"}, "°C": [100, 150, 200, 250, 300, 350, 400], "Co in a cycle": [0.0096, 0.019, 0.33, 1.6, 1.6, 1.6, 1.6], "Si in a cycle": [0, 0, 0, 0, 0, 0, 0], "Co from the precursor alone, with no sink for its carbon": [0, 0, 0, 0, 0, 0, 0.013], "Co from the precursor alone, if its residues can form solids, and its carbon graphite, with no barrier": [0, 0, 0, 0, 0, 0, 0.019], "still_changing_in_the_last_cycle": "150 °C", "earlier_cycles_that_did_grow_where_the_last_doesn't,_if_ten_or_more": {"175 °C": 23}, "C left in broken ligands by its first dose": [12, 12, 13, 12, 12, 0.32, 0], "at_175_°C_where_the_cycles_give_no_growth": {"left_on_each_nm2": {"Co*": 3.9, "SiN(C(CH3)(NCH3))(CH3)*": 3.2, "Co(Me-amd)*": 3.0, "H*": 0.089}, "most_limiting_step": "Co(Me-amd)* + H* → Co* + HMe-amd*, in the dose and purge of H2. Its barrier on the bare face is 0.97 eV. Made ten times faster both ways, it raises the growth a few cycles later from 0.1 to 0.21, the most of 5 tried that pile up no residue. Over the last 20 of 200 more cycles the mean growth is 0.21 with that haste, and 0.1 without. It makes a bare adatom, which real growth may not need."}}, "rev-vdW-DF2, if every adsorbate crowds every other": {"50 to 100 °C": "no growth of CoSi2", "125 to 250 °C": "no growth of CoSi2, with solid C favoured", "275 °C": "self-limited growth, off the film's composition, with solid C favoured", "300 to 650 °C": "unlimited growth, off the film's composition, with solid C favoured"}, "rev-vdW-DF2, if a metal atom can join or leave the film with one halogen, as at a kink": {"50 to 150 °C": "no growth of CoSi2", "175 to 225 °C": "no growth of CoSi2, with solid C favoured", "250 to 650 °C": "unlimited growth, off the film's composition, with solid C favoured"}}, "one_simulated_cycle": {"about": "Cycle 100 of rev-vdW-DF2's simulation at 250 °C, on each nm². Only the largest amounts are given.", "doses": [{"dose": "Co(Me-amd)2", "gases_given_off_less_taken_up": {"Co(Me-amd)2(g)": -0.55, "CH3NCNCH3(g)": 0.37, "C2H4(g)": 0.13, "H2(g)": 0.11, "HMe-amd(g)": 0.089, "HCN(g)": 0.076}, "left_after_its_purge": {"Co*": 3.5, "Co(Me-amd)*": 2.9, "CH3NCNCH3*": 0.13}, "change_in_solids": {"Co(s)": -0.23}}, {"dose": "SiCl4", "gases_given_off_less_taken_up": {"HCN(g)": 0.76, "H2(g)": 0.65, "C2H4(g)": 0.47, "CH3NCNCH3(g)": 0.013}, "left_after_its_purge": {"Co*": 3.5, "Co(Me-amd)*": 2.4, "CH3NCNCH3*": 0.29}, "change_in_solids": {"Co(s)": 0.55}}, {"dose": "H2", "gases_given_off_less_taken_up": {"HCN(g)": 0.38, "H2(g)": 0.3, "C2H4(g)": 0.2, "CH3NCNCH3(g)": 0.011}, "left_after_its_purge": {"Co*": 3.5, "Co(Me-amd)*": 2.1, "CH3NCNCH3*": 0.3}, "change_in_solids": {"Co(s)": 0.22}}]}, "simulated_window_up_to_400_°C": {"rev-vdW-DF2": "none", "r²SCAN+rVV10": "none", "optB88-vdW": "none", "RPBE": "none", "agreement": "No functional has one.", "rev-vdW-DF2, if every adsorbate crowds every other": "none", "rev-vdW-DF2, if a metal atom can join or leave the film with one halogen, as at a kink": "none", "self-limited growth, without the window's other conditions": {"rev-vdW-DF2": "none", "r²SCAN+rVV10": "150 °C", "optB88-vdW": "250 to 275 °C", "RPBE": "200 to 400 °C"}}}